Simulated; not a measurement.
{"series": "Competing phases: rutile TiO₂ with 1 M for Ti and 1 O vacancy in 8 formula units, in the lowest arrangement found, stress-free", "what_changes": "M", "about": "These values are gathered from the members' own records, and the series may have further members that aren't given here. A pair of members is compared in the methods that have both. The methods disagree on it if two put it in opposite orders, each by more than any stated margin, and it's otherwise too close to tell if one is within that margin. Signs are counted likewise. A percentage is null where the mean size is within the margin. Agreement between methods doesn't show that they're right.", "quantities": [{"quantity": "the anatase phase's energy over the rutile one's, in meV per formula unit", "methods_and_checks": ["DFT in VASP at 0 K, in small ordered cells, from structures that the learned potential PET-MAD proposed. Each functional has its own relaxations, but for HSE06, which is on the r²SCAN+rVV10 structures. Of the checks against measurements that bear on such cells, r²SCAN+rVV10 passed none and missed 1, as the members' records say. A doped cell is one arrangement in one shape of cell, either of which can decide the sign of a change. Every method here puts undoped anatase, brookite and α-PbO₂-type TiO₂ below rutile, though all three are measured to lie above it."], "members": [{"member": "Ba", "note": "From some starts the learned potential relaxed the rutile cell into another structure, which it put about 136 meV per formula unit lower, so that cell is probably only metastable. The rutile cell is partly rebuilt, since its framework has 3 bonds that the ideal phase lacks. From some starts the learned potential relaxed the anatase cell into another structure, which it put about 12 meV per formula unit lower, so that cell is probably only metastable. The anatase cell is partly rebuilt, since its framework has 4 bonds that the ideal phase lacks.", "r²SCAN+rVV10": -97.4, "PBEsol": -90.7, "LDA": -95.5, "HSE06": -108.9}, {"member": "Be", "note": "The anatase cell may be better seen as another phase, since in r²SCAN+rVV10 2 of its Ti's octahedra have twisted into trigonal prisms. The anatase cell is partly rebuilt, since its framework has 4 bonds that the ideal phase lacks. The anatase cell is at the edge of what counts as that phase, since in r²SCAN+rVV10, PBEsol and the LDA its bonds or its shape have changed by more than the search itself allowed. HSE06's energy for the anatase cell isn't for the form that r²SCAN+rVV10 kept, but for another of that functional's relaxed forms, which HSE06 puts 56 meV per formula unit lower.", "r²SCAN+rVV10": -30.9, "PBEsol": -37.9, "LDA": -66.8, "HSE06": -51.2}, {"member": "Ca", "note": "The rutile cell ends in another form in the LDA than in r²SCAN+rVV10 and PBEsol, so their values are for different structures, in which some distances differ by about 1.1 Å or more, even at one volume. The anatase cell ends in another form in PBEsol than in r²SCAN+rVV10 and the LDA, so their values are for different structures, in which some distances differ by about 1.5 Å or more, even at one volume. From some starts the learned potential relaxed the anatase cell into another structure, which it put about 65 meV per formula unit lower, so that cell is probably only metastable. The anatase cell may be better seen as another phase, since in r²SCAN+rVV10 2 of its Ti's octahedra have twisted into trigonal prisms. The anatase cell may be better seen as another phase, since in the LDA 1 of its Ti's octahedra has twisted into a trigonal prism. The anatase cell is partly rebuilt, since in r²SCAN+rVV10 and the LDA its framework has 6 bonds that the ideal phase lacks. The anatase cell is at the edge of what counts as that phase, since in r²SCAN+rVV10 and the LDA its bonds or its shape have changed by more than the search itself allowed. The functionals end in different forms of the anatase cell, whose framework's bonds number 49 in r²SCAN+rVV10, 45 in PBEsol and 49 in the LDA. HSE06's energy for the anatase cell isn't for the form that r²SCAN+rVV10 kept, but for another of that functional's relaxed forms, which HSE06 puts 86 meV per formula unit lower.", "r²SCAN+rVV10": -57.4, "PBEsol": -74.5, "LDA": -74.3, "HSE06": -100.5}, {"member": "Mg", "note": "From some starts the learned potential relaxed the anatase cell into another structure, which it put about 33 meV per formula unit lower, so that cell is probably only metastable.", "r²SCAN+rVV10": 5.4, "PBEsol": -51.6, "LDA": -10.4, "HSE06": -92.2}, {"member": "Pb", "note": "The rutile cell is partly rebuilt, since its framework has 2 bonds that the ideal phase lacks. The anatase cell ends in a different form in each functional, so their values are for different structures, in which some distances differ by about 0.9 Å or more, even at one volume. The anatase cell is partly rebuilt, since in r²SCAN+rVV10 its framework has 5 bonds that the ideal phase lacks. The anatase cell is partly rebuilt, since in PBEsol its framework has 2 bonds that the ideal phase lacks. The anatase cell is partly rebuilt, since in the LDA its framework has 7 bonds that the ideal phase lacks. The anatase cell is at the edge of what counts as that phase, since in the LDA its bonds or its shape have changed by more than the search itself allowed. The functionals end in different forms of the anatase cell, whose framework's bonds number 47 in r²SCAN+rVV10, 45 in PBEsol and 49 in the LDA. HSE06's energy for the anatase cell isn't for the form that r²SCAN+rVV10 kept, but for another of that functional's relaxed forms, which HSE06 puts 28 meV per formula unit lower.", "r²SCAN+rVV10": 2.8, "PBEsol": -42.7, "LDA": -6.5, "HSE06": -80.2}, {"member": "Sr", "note": "From some starts the learned potential relaxed the rutile cell into another structure, which it put about 14 meV per formula unit lower, so that cell is probably only metastable. From some starts the learned potential relaxed the anatase cell into another structure, which it put about 16 meV per formula unit lower, so that cell is probably only metastable. The anatase cell may be better seen as another phase, since in r²SCAN+rVV10 1 of its Ti's octahedra has twisted into a trigonal prism. The anatase cell is partly rebuilt, since its framework has 3 bonds that the ideal phase lacks.", "r²SCAN+rVV10": -90.8, "PBEsol": -87.4, "LDA": -92.7, "HSE06": -92.7}, {"member": "Zn", "r²SCAN+rVV10": 23.1, "PBEsol": -34.4, "LDA": 10.1, "HSE06": -84.3}], "agreement": {"margin": 1.5, "all methods": {"on_each_member's_sign": {"agree": 4, "disagree": 3}, "on_each_pair's_order": {"agree": 14, "disagree": 6, "too_close_to_tell": 1}}, "PBEsol against r²SCAN+rVV10": {"on_each_member's_sign": {"agree": 4, "disagree": 3}, "on_each_pair's_order": {"agree": 18, "disagree": 3}, "mean_difference": -24.9, "mean_absolute_difference_as_percent_of_the_mean_size": 63.1, "mean_absolute_difference_in_changes_between_members_as_percent_of_their_mean_size": 57.3}, "LDA against r²SCAN+rVV10": {"on_each_member's_sign": {"agree": 5, "disagree": 2}, "on_each_pair's_order": {"agree": 20, "disagree": 1}, "mean_difference": -13.0, "mean_absolute_difference_as_percent_of_the_mean_size": 30.8, "mean_absolute_difference_in_changes_between_members_as_percent_of_their_mean_size": 24.4}, "HSE06 against r²SCAN+rVV10": {"on_each_member's_sign": {"agree": 4, "disagree": 3}, "on_each_pair's_order": {"agree": 14, "disagree": 6, "too_close_to_tell": 1}, "mean_difference": -52.1, "mean_absolute_difference_as_percent_of_the_mean_size": 118.5, "mean_absolute_difference_in_changes_between_members_as_percent_of_their_mean_size": 89.8}}}, {"quantity": "the α-PbO₂-type phase's energy over the rutile one's, in meV per formula unit", "methods_and_checks": ["DFT in VASP at 0 K, in small ordered cells, from structures that the learned potential PET-MAD proposed. Each functional has its own relaxations, but for HSE06, which is on the r²SCAN+rVV10 structures. Of the checks against measurements that bear on such cells, r²SCAN+rVV10 passed none and missed 1, as the members' records say. A doped cell is one arrangement in one shape of cell, either of which can decide the sign of a change. Every method here puts undoped anatase, brookite and α-PbO₂-type TiO₂ below rutile, though all three are measured to lie above it."], "members": [{"member": "Ba", "note": "From some starts the learned potential relaxed the rutile cell into another structure, which it put about 136 meV per formula unit lower, so that cell is probably only metastable. The rutile cell is partly rebuilt, since its framework has 3 bonds that the ideal phase lacks. The α-PbO₂-type cell is partly rebuilt, since its framework has 7 bonds that the ideal phase lacks. The α-PbO₂-type cell is at the edge of what counts as that phase, since in r²SCAN+rVV10, PBEsol and the LDA its bonds or its shape have changed by more than the search itself allowed.", "r²SCAN+rVV10": -183.3, "PBEsol": -112.5, "LDA": -162.9, "HSE06": -86.2}, {"member": "Be", "note": "The α-PbO₂-type cell is partly rebuilt, since its framework has 1 bond that the ideal phase lacks.", "r²SCAN+rVV10": -13.0, "PBEsol": -18.2, "LDA": -21.6, "HSE06": -5.8}, {"member": "Ca", "note": "The rutile cell ends in another form in the LDA than in r²SCAN+rVV10 and PBEsol, so their values are for different structures, in which some distances differ by about 1.1 Å or more, even at one volume. The α-PbO₂-type cell is partly rebuilt, since its framework has 5 bonds that the ideal phase lacks.", "r²SCAN+rVV10": -88.9, "PBEsol": -51.2, "LDA": -87.2, "HSE06": -31.2}, {"member": "Mg", "r²SCAN+rVV10": 5.6, "PBEsol": 7.4, "LDA": 3.3, "HSE06": 20.7}, {"member": "Pb", "note": "The rutile cell is partly rebuilt, since its framework has 2 bonds that the ideal phase lacks. The α-PbO₂-type cell ends in another form in PBEsol than in the LDA, so their values are for different structures, in which some distances differ by about 0.5 Å or more, even at one volume. The α-PbO₂-type cell is partly rebuilt, since in r²SCAN+rVV10 and the LDA its framework has 6 bonds that the ideal phase lacks. The α-PbO₂-type cell is partly rebuilt, since in PBEsol its framework has 7 bonds that the ideal phase lacks. The α-PbO₂-type cell is at the edge of what counts as that phase, since in r²SCAN+rVV10, PBEsol and the LDA its bonds or its shape have changed by more than the search itself allowed.", "r²SCAN+rVV10": -65.3, "PBEsol": -57.4, "LDA": -62.1, "HSE06": -55.0}, {"member": "Sr", "note": "From some starts the learned potential relaxed the rutile cell into another structure, which it put about 14 meV per formula unit lower, so that cell is probably only metastable. The α-PbO₂-type cell ends in another form in r²SCAN+rVV10 than in PBEsol and the LDA, so their values are for different structures, in which some distances differ by about 0.5 Å or more, even at one volume. The α-PbO₂-type cell is partly rebuilt, since in r²SCAN+rVV10 its framework has 7 bonds that the ideal phase lacks. The α-PbO₂-type cell is partly rebuilt, since in PBEsol and the LDA its framework has 6 bonds that the ideal phase lacks. The α-PbO₂-type cell is at the edge of what counts as that phase, since in r²SCAN+rVV10, PBEsol and the LDA its bonds or its shape have changed by more than the search itself allowed.", "r²SCAN+rVV10": -145.0, "PBEsol": -85.5, "LDA": -141.5, "HSE06": -54.8}, {"member": "Zn", "r²SCAN+rVV10": 4.8, "PBEsol": 5.6, "LDA": 5.2, "HSE06": 11.3}], "agreement": {"margin": 1.5, "all methods": {"on_each_member's_sign": {"agree": 7, "disagree": 0}, "on_each_pair's_order": {"agree": 18, "disagree": 2, "too_close_to_tell": 1}}, "PBEsol against r²SCAN+rVV10": {"on_each_member's_sign": {"agree": 7, "disagree": 0}, "on_each_pair's_order": {"agree": 19, "disagree": 1, "too_close_to_tell": 1}, "mean_difference": 24.8, "mean_absolute_difference_as_percent_of_the_mean_size": 36.3, "mean_absolute_difference_in_changes_between_members_as_percent_of_their_mean_size": 40.5}, "LDA against r²SCAN+rVV10": {"on_each_member's_sign": {"agree": 7, "disagree": 0}, "on_each_pair's_order": {"agree": 20, "disagree": 0, "too_close_to_tell": 1}, "mean_difference": 2.61, "mean_absolute_difference_as_percent_of_the_mean_size": 7.9, "mean_absolute_difference_in_changes_between_members_as_percent_of_their_mean_size": 10.8}, "HSE06 against r²SCAN+rVV10": {"on_each_member's_sign": {"agree": 7, "disagree": 0}, "on_each_pair's_order": {"agree": 18, "disagree": 1, "too_close_to_tell": 2}, "mean_difference": 40.6, "mean_absolute_difference_as_percent_of_the_mean_size": 56.2, "mean_absolute_difference_in_changes_between_members_as_percent_of_their_mean_size": 51.5}}}, {"quantity": "the brookite phase's energy over the rutile one's, in meV per formula unit", "methods_and_checks": ["DFT in VASP at 0 K, in small ordered cells, from structures that the learned potential PET-MAD proposed. Each functional has its own relaxations, but for HSE06, which is on the r²SCAN+rVV10 structures. Of the checks against measurements that bear on such cells, r²SCAN+rVV10 passed none and missed 1, as the members' records say. A doped cell is one arrangement in one shape of cell, either of which can decide the sign of a change. Every method here puts undoped anatase, brookite and α-PbO₂-type TiO₂ below rutile, though all three are measured to lie above it."], "members": [{"member": "Ba", "note": "From some starts the learned potential relaxed the rutile cell into another structure, which it put about 136 meV per formula unit lower, so that cell is probably only metastable. The rutile cell is partly rebuilt, since its framework has 3 bonds that the ideal phase lacks. From some starts the learned potential relaxed the brookite cell into another structure, which it put about 127 meV per formula unit lower, so that cell is probably only metastable. The brookite cell is partly rebuilt, since its framework has 4 bonds that the ideal phase lacks.", "r²SCAN+rVV10": -46.6, "PBEsol": -27.9, "LDA": -45.7, "HSE06": -11.5}, {"member": "Be", "note": "The brookite cell is partly rebuilt, since its framework has 1 bond that the ideal phase lacks.", "r²SCAN+rVV10": -14.2, "PBEsol": -35.0, "LDA": -33.3, "HSE06": -25.9}, {"member": "Ca", "note": "The rutile cell ends in another form in the LDA than in r²SCAN+rVV10 and PBEsol, so their values are for different structures, in which some distances differ by about 1.1 Å or more, even at one volume. The brookite cell ends in another form in PBEsol than in r²SCAN+rVV10 and the LDA, so their values are for different structures, in which some distances differ by about 1.2 Å or more, even at one volume. The brookite cell is partly rebuilt, since in r²SCAN+rVV10, PBEsol and the LDA its framework has 1 bond that the ideal phase lacks. HSE06's energy for the brookite cell isn't for the form that r²SCAN+rVV10 kept, but for another of that functional's relaxed forms, which HSE06 puts 18 meV per formula unit lower. ", "r²SCAN+rVV10": -38.4, "PBEsol": -44.9, "LDA": -50.8, "HSE06": -61.8}, {"member": "Mg", "r²SCAN+rVV10": -14.0, "PBEsol": -46.8, "LDA": -16.1, "HSE06": -66.2}, {"member": "Pb", "note": "The rutile cell is partly rebuilt, since its framework has 2 bonds that the ideal phase lacks. The brookite cell ends in another form in PBEsol than in r²SCAN+rVV10 and the LDA, so their values are for different structures, in which some distances differ by about 0.5 Å or more, even at one volume. The brookite cell is partly rebuilt, since in r²SCAN+rVV10 and the LDA its framework has 5 bonds that the ideal phase lacks. The functionals end in different forms of the brookite cell, whose framework's bonds number 49 in r²SCAN+rVV10, 45 in PBEsol and 49 in the LDA. HSE06's energy for the brookite cell isn't for the form that r²SCAN+rVV10 kept, but for another of that functional's relaxed forms, which HSE06 puts 22 meV per formula unit lower. ", "r²SCAN+rVV10": -11.4, "PBEsol": -29.6, "LDA": -21.9, "HSE06": -36.5}, {"member": "Sr", "note": "From some starts the learned potential relaxed the rutile cell into another structure, which it put about 14 meV per formula unit lower, so that cell is probably only metastable. The brookite cell ends in another form in PBEsol than in r²SCAN+rVV10 and the LDA, so their values are for different structures, in which some distances differ by about 1.0 Å or more, even at one volume. From some starts the learned potential relaxed the brookite cell into another structure, which it put about 68 meV per formula unit lower, so that cell is probably only metastable. The brookite cell is partly rebuilt, since in r²SCAN+rVV10 and the LDA its framework has 7 bonds that the ideal phase lacks. The brookite cell is partly rebuilt, since in PBEsol its framework has 2 bonds that the ideal phase lacks. The brookite cell is at the edge of what counts as that phase, since in r²SCAN+rVV10 and the LDA its bonds or its shape have changed by more than the search itself allowed. The functionals end in different forms of the brookite cell, whose framework's bonds number 52 in r²SCAN+rVV10, 47 in PBEsol and 52 in the LDA. HSE06's energy for the brookite cell isn't for the form that r²SCAN+rVV10 kept, but for another of that functional's relaxed forms, which HSE06 puts 53 meV per formula unit lower. ", "r²SCAN+rVV10": -91.3, "PBEsol": -45.1, "LDA": -107.1, "HSE06": -36.2}, {"member": "Zn", "r²SCAN+rVV10": -10.2, "PBEsol": -29.2, "LDA": -19.1, "HSE06": -36.7}], "agreement": {"margin": 1.5, "all methods": {"on_each_member's_sign": {"agree": 7, "disagree": 0}, "on_each_pair's_order": {"agree": 5, "disagree": 13, "too_close_to_tell": 3}}, "PBEsol against r²SCAN+rVV10": {"on_each_member's_sign": {"agree": 7, "disagree": 0}, "on_each_pair's_order": {"agree": 11, "disagree": 6, "too_close_to_tell": 4}, "mean_difference": -4.63, "mean_absolute_difference_as_percent_of_the_mean_size": 71.7, "mean_absolute_difference_in_changes_between_members_as_percent_of_their_mean_size": 97.2}, "LDA against r²SCAN+rVV10": {"on_each_member's_sign": {"agree": 7, "disagree": 0}, "on_each_pair's_order": {"agree": 16, "disagree": 3, "too_close_to_tell": 2}, "mean_difference": -9.7, "mean_absolute_difference_as_percent_of_the_mean_size": 30.8, "mean_absolute_difference_in_changes_between_members_as_percent_of_their_mean_size": 26.9}, "HSE06 against r²SCAN+rVV10": {"on_each_member's_sign": {"agree": 7, "disagree": 0}, "on_each_pair's_order": {"agree": 7, "disagree": 10, "too_close_to_tell": 4}, "mean_difference": -6.96, "mean_absolute_difference_as_percent_of_the_mean_size": 101.3, "mean_absolute_difference_in_changes_between_members_as_percent_of_their_mean_size": 135.6}}}]}